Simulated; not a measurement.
{"formula": "C10H8BrN", "space_group": "P2_1/c", "property": "band gap", "method": {"name": "HSE06, without phonons or spin–orbit coupling, but for the values that name the coupling", "program": "dft", "known_error": ""}, "notes": ["Coordinates of k are in the reciprocal axes of the conventional cell."], "structure": {"cell": {"a": 13.425, "b": 4.067, "c": 16.889, "beta": 118.9}, "sites": [["C", "4e", 0.0524, 0.1809, 0.1593], ["C", "4e", 0.0907, 0.2128, 0.5997], ["C", "4e", 0.1148, 0.2461, 0.7493], ["C", "4e", 0.1891, 0.0328, 0.6311], ["C", "4e", 0.2156, 0.0576, 0.7831], ["C", "4e", 0.2561, 0.5609, 0.2231], ["C", "4e", 0.2764, 0.5108, 0.3766], ["C", "4e", 0.3579, 0.7566, 0.2623], ["C", "4e", 0.3759, 0.6864, 0.412], ["C", "4e", 0.416, 0.6938, 0.8552], ["H", "4e", 0.0251, 0.5372, 0.3666], ["H", "4e", 0.0434, 0.2269, 0.0285], ["H", "4e", 0.0884, 0.1642, 0.2968], ["H", "4e", 0.244, 0.0859, 0.9195], ["H", "4e", 0.3535, 0.5615, 0.6472], ["H", "4e", 0.4239, 0.7343, 0.4841], ["H", "4e", 0.462, 0.0757, 0.2458], ["H", "4e", 0.4933, 0.5478, 0.8828], ["N", "4e", 0.406, 0.6102, 0.7131], ["Br", "4e", 0.2275, 0.5658, 0.0374]], "relaxed_in": "r²SCAN+rVV10", "starting_structure": "a measured one from the Crystallography Open Database"}, "values": {"band_gap_eV": 3.03, "gap_type": "direct", "valence_top_at": "zone-boundary point k = (0.5, 0, 0)", "conduction_bottom_at": "zone-boundary point k = (0.5, 0, 0)", "least_direct_gap_eV": 3.03, "band_gap_with_spin_orbit_eV": 3.03}, "ground_state": {"method": "r²SCAN+rVV10", "program": "dft", "energy_above_hull_meV_per_atom": 238, "band_gap_eV": 2.38, "magnetic_order": "none"}, "notes_on_the_results": {"notes": ["The valence bands are as high at a point near k = (0.22, 0, 0.17), to within 0.01 eV.", "Spin–orbit coupling doesn't change the gap in r²SCAN on this structure, and so is taken not to change HSE06's."]}, "run_times": {"this_property": ["HSE06 single point with band energies (80 atoms, 15 k-points, bands at 8 k-points): 65 s on 32 vCPUs (Intel Xeon).", "r²SCAN single point, 2 runs (80 atoms): 14 s (18 k-points) and 33 s (56 k-points) on 16 vCPUs (Intel Xeon).", "r²SCAN single point with band energies, 3 runs (80 atoms, 18 k-points): from 20 s (bands at 19 k-points) to 30 s (bands at 39 k-points) on 16 vCPUs (Intel Xeon), summing to 73 s.", "r²SCAN+SOC single point with band energies (80 atoms, 18 k-points, with a search for the band edges over many further k-points): 60 s on 16 vCPUs (Intel Xeon).", "Together these used 83 vCPU-minutes.", "Of these, the runs added for a study of the band edges with spin–orbit coupling (methods run: r²SCAN, r²SCAN+SOC) used 48 vCPU-minutes.", "A calculation may also rest on runs that weren't added for it."]}}